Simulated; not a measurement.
{"formula": "MgNi3(P2O7)2", "space_group": "P2_1/c", "property": "band gap", "method": {"name": "HSE06, without phonons or spin–orbit coupling", "program": "dft", "known_error": "In our tests on 44 magnetic insulators of 3d metals, HSE06 missed the measured gap, mostly an edge of absorption, by 0.7 eV on average, and was usually too wide."}, "notes": ["HSE06's band edges were sought on its k-mesh, at points where the ground state's bands lie at or near their edges, and where its own levels pointed to a narrower gap. So a place that symmetry doesn't fix is usually taken from those bands, and is only rough.", "Excitations within a partly filled d shell can absorb light far below this gap.", "Coordinates of k are in the reciprocal axes of the conventional cell.", "The remaining notes are on the crystal's structure and ground state.", "r²SCAN+U can choose the wrong magnetic order, or give one to a crystal that really has none."], "structure": {"cell": {"a": 7.181, "b": 7.33, "c": 9.533, "beta": 113.33}, "sites": [["Mg", "2a", 0, 0, 0], ["Ni", "2b", 0.5, 0, 0], ["Ni", "4e", 0.3191, 0.1295, 0.4798], ["P", "4e", 0.086, 0.0914, 0.6981], ["P", "4e", 0.3655, 0.7029, 0.1855], ["O", "4e", 0.1213, 0.2366, 0.5979], ["O", "4e", 0.1281, 0.5489, 0.8238], ["O", "4e", 0.1597, 0.5989, 0.1565], ["O", "4e", 0.218, 0.1235, 0.8698], ["O", "4e", 0.3026, 0.618, 0.5992], ["O", "4e", 0.4767, 0.5815, 0.1148], ["O", "4e", 0.4717, 0.7123, 0.3587]], "relaxed_in": "r²SCAN+U (U = 2.4 eV on Ni)", "starting_structure": "a calculated one from the Materials Project"}, "values": {"band_gap_eV": 5.33, "gap_type": "indirect, but nearly direct", "valence_top_at": "near k = (0.36, 0.24, 0)", "conduction_bottom_at": "zone-boundary point k = (0.5, 0, −0.5)", "least_direct_gap_eV": 5.34, "least_direct_gap_at": "near k = (0.36, 0.24, 0)", "sizes_of_the_largest_moments_within_atomic_spheres_μB": {"Ni": 1.74}}, "ground_state": {"method": "r²SCAN+U", "program": "dft", "energy_above_hull_meV_per_atom": 40, "band_gap_eV": 4.06, "magnetic_order": "antiferromagnetic"}, "run_times": {"this_property": ["HSE06 single point with band energies (44 atoms, 18 k-points, bands at 9 k-points, spin-polarised): 97 s on 32 vCPUs (AMD EPYC)."]}}